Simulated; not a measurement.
{"formula": "SrYAuTe3", "space_group": "P2_1/m", "property": "Bader charges", "method": {"name": "r²SCAN+rVV10, with Bader's analysis of the density", "program": "our DFT code", "known_error": "In our tests on over 100 crystals, our DFT code's and VASP's mean charges of an element differed by 0.01 e in the median, and by about 0.3 e at most, in perchlorates, where our DFT code's match a calculation with all the electrons."}, "notes": ["Sites are numbered by element in the order of the structure's list, and are given only where an element's atoms differ by 0.05 e or more.", "A Bader charge is not an oxidation state: in a salt it's usually smaller, and in an alloy it also counts how the atoms share the space.", "Our own script averages the atoms' charges, and gives any maximum of the density on a bond between two like atoms of a non-metal or metalloid to those atoms.", "The values leave out spin–orbit coupling.", "The remaining notes are on the crystal's structure and ground state.", "Without spin–orbit coupling, a narrow gap in r²SCAN+rVV10 of a compound of Sb, Te, Hg or Tl can be too wide as well as too narrow.", "With spin–orbit coupling a gap in r²SCAN+rVV10 is usually too narrow, so it needn't be nearer the real one than the gap without."], "values": {"mean_charges_e": {"Sr": 1.48, "Y": 1.86, "Au": -0.36, "Te": -0.99}, "charges_of_unlike_sites_e": {"Te1": -1.0, "Te2": -1.32, "Te3": -0.66}, "mean_basin_volumes_Å3": {"Sr": 20.3, "Y": 16.0, "Au": 24.5, "Te": 41.4}}, "structure": {"cell": {"a": 8.578, "b": 4.353, "c": 10.217, "beta": 104.07}, "sites": [["Sr", "2e", 0.2099, 0.25, 0.2756], ["Y", "2e", 0.6832, 0.25, 0.1679], ["Au", "2e", 0.0859, 0.25, 0.5896], ["Te", "2e", 0.076, 0.25, 0.8595], ["Te", "2e", 0.5748, 0.25, 0.8529], ["Te", "2e", 0.7264, 0.25, 0.4704]], "relaxed_in": "r²SCAN+rVV10", "starting_structure": "a calculated one from the Alexandria database"}, "ground_state": {"method": "r²SCAN+rVV10", "program": "our DFT code", "energy_above_hull_meV_per_atom": 13, "magnetic_order": "none"}, "run_times": {"this_property": ["Our DFT code, r²SCAN+rVV10 single point with Bader charges (12 atoms, 100 k-points): 12 s on 16 vCPUs (AMD EPYC)."]}}